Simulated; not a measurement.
{"formula": "CoRh5Zn4", "space_group": "P4/mmm", "property": "altermagnetism and spin splitting", "method": {"name": "r²SCAN", "program": "dft", "known_error": "Its classing of a given order agreed with a second analysis for all 137 antiferromagnets in our tests, so it is as sure as the calculated order and structure."}, "notes": ["The remaining notes are on the crystal's structure and ground state.", "r²SCAN puts the magnetic metals Cr, Fe and Co too low in energy beside many of their compounds, so one that has been made can seem unstable, most of all where that element is among its competing phases.", "r²SCAN can give a metal moments that are too large, or that the real one lacks, and can choose the wrong order."], "caution": "The crystal's structure or ground state is in some doubt; see the notes after the results.", "values": {"is_altermagnet": false, "largest_spin_moment_within_a_sphere_μB": 2.46}, "structure": {"cell": {"a": 2.985, "c": 14.882}, "sites": [["Co", "1a", 0, 0, 0], ["Rh", "1d", 0.5, 0.5, 0.5], ["Rh", "2h", 0.5, 0.5, 0.0967], ["Rh", "2h", 0.5, 0.5, 0.2993], ["Zn", "2g", 0, 0, 0.2006], ["Zn", "2g", 0, 0, 0.4001]], "relaxed_in": "r²SCAN", "starting_structure": "a calculated one from the Alexandria database"}, "ground_state": {"method": "r²SCAN", "program": "dft", "energy_above_hull_meV_per_atom": 4, "magnetic_order": "antiferromagnetic"}, "notes_on_the_results": {"notes": ["In the calculated order, spins are parallel out to 13.35 Å, and opposed in all of the Co–Co pairs at 14.88 Å and in none at 14.92 Å. The real crystal's pattern can be another.", "It isn't an altermagnet, since a translation takes one spin's atoms to the other's, which makes the two spins' bands the same at every k-point. None of the orders that were searched is one.", "The remaining notes are on the crystal's structure and ground state.", "The ground state leaves out spin–orbit coupling, which is strong on Rh, and can change or remove the moments, and with them the order and any gap."]}}